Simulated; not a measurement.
{"material": "amorphous La₀.₇Mg₀.₃O₁.₃₅ on GaN", "family": "amorphous insulators on GaN and silicon carbide", "design": {"channel": "GaN", "host": "La", "guest": "Mg", "share": 0.3, "nitrogen": 0}, "what": "one cell of amorphous La₀.₇Mg₀.₃O₁.₃₅", "formula": "La30Mg13O58", "method": "Quenched from the melt with the learned potential PET-MAD, which also gave the vibrations, and relaxed with its cell in r²SCAN (our DFT code). The gap with vibrations is from one snapshot, so its difference from the gap at rest is noisy. A gap is at Γ. It passes over one filled level for every 20 anions, and up to as many empty ones that are spread over fewer than ten atoms. The optical permittivity is from r²SCAN in VASP.", "check_against_measurements": {"summary": "Barriers for holes were compared with 18 photoemission values from three groups, mostly of simple oxides on GaN. A change of insulator within one group's values was 0.63 eV off, against 1.03 eV for predicting no change, but among the metal oxides alone it was hardly better than predicting no change. Barriers for electrons failed the same check (1.6 eV off, no better than no change), and oxynitrides, the interface's own dipole and the other properties are unchecked.", "properties": {"barrier for holes": {"bar": "missed, with an error in a change of 0.63 eV, where 0.5 was allowed and predicting no change gives 1.03", "least_change_taken_as_resolved": "0.65 eV"}}, "failed": {"barrier for electrons": "an error in a change of 1.63 eV, against a bar of 0.50 and 1.60 for predicting no change"}}, "known_limit": "Against 12 measured cases on GaN and SiC, ten of this method's conduction edges were within about 0.8 eV, as often high as low. MgO's was about 3 eV too low, and that of an oxide of Al and Ti 1.5 eV too high. So a change in the barrier for electrons between insulators was no better than predicting none.", "caveats": ["By our own rule, a cell is partly crystallised if its cations' strongest Bragg peak is over half a perfect crystal's. Glassy ones have 0.15 to 0.4 of it, and some lie between.", "The hybrid's gaps of these glasses can miss those of real films by about 2 eV either way. Silica's is 9.9 eV against a measured 8.9 (Afanas'ev and Stesmans, 2000), and MgO's barriers on GaN are 2.3 eV for holes and 0.1 for electrons, against a measured 1.2 and 2.8 (Supardan and colleagues, 2019)."], "quench_ps": 13.8, "partly_crystallised": false, "density_g_cm3": 5.117, "optical_permittivity_zz": 3.677, "gap_ev": {"r2scan": 3.329, "hse06": 4.296, "dielectric_dependent_pbe0": 5.216, "dielectric_dependent_pbe0_with_vibrations": 5.048}, "cations": {"La": {"anions_around": 6.1, "median_bond_angstrom": 2.452}, "Mg": {"anions_around": 4.231, "median_bond_angstrom": 1.99}}, "largest_force_left_ev_angstrom": 0.026, "structure_from_learned_potential": {"lattice_angstrom": [[12.085, 0.0, 0.0], [0.0, 12.085, 0.0], [0.0, 0.0, 12.085]], "sites_fractional": [["O", 0.1779, 0.4521, 0.256], ["La", 0.4053, 0.5092, 0.2507], ["La", 0.0433, 0.4411, 0.0972], ["O", 0.7927, 0.4356, 0.2288], ["La", 0.8214, 0.6047, 0.6432], ["O", 0.0232, 0.5464, 0.9299], ["O", 0.6111, 0.2039, 0.1751], ["La", 0.4183, 0.1938, 0.7957], ["O", 0.7491, 0.0011, 0.5425], ["O", 0.8475, 0.415, 0.7653], ["La", 0.6634, 0.0973, 0.9302], ["O", 0.8465, 0.773, 0.7715], ["O", 0.1507, 0.6216, 0.4393], ["O", 0.2649, 0.1876, 0.3445], ["Mg", 0.1695, 0.6105, 0.2795], ["La", 0.3691, 0.9448, 0.598], ["O", 0.0529, 0.1164, 0.921], ["O", 0.0922, 0.8139, 0.8972], ["La", 0.7944, 0.3362, 0.3945], ["O", 0.009, 0.5962, 0.6568], ["O", 0.3293, 0.0154, 0.7759], ["La", 0.4428, 0.8334, 0.256], ["O", 0.3818, 0.3946, 0.4301], ["Mg", 0.7642, 0.7266, 0.9009], ["O", 0.4343, 0.1112, 0.4959], ["O", 0.2112, 0.0711, 0.5632], ["O", 0.5166, 0.3087, 0.6522], ["O", 0.0103, 0.9571, 0.7009], ["O", 0.9544, 0.9451, 0.2503], ["O", 0.6244, 0.8068, 0.8974], ["La", 0.7611, 0.8818, 0.3705], ["Mg", 0.8709, 0.4994, 0.9019], ["La", 0.5246, 0.628, 0.9826], ["O", 0.5913, 0.2756, 0.9071], ["O", 0.0906, 0.2404, 0.1433], ["O", 0.5677, 0.4867, 0.1181], ["O", 0.7922, 0.2366, 0.5783], ["La", 0.3767, 0.6488, 0.7234], ["O", 0.3749, 0.6163, 0.5335], ["La", 0.6869, 0.6032, 0.2442], ["Mg", 0.6683, 0.8574, 0.0718], ["O", 0.3232, 0.1933, 0.9575], ["O", 0.8171, 0.1499, 0.0332], ["O", 0.3463, 0.56, 0.0628], ["La", 0.0855, 0.7629, 0.7068], ["La", 0.9048, 0.2289, 0.8735], ["O", 0.3311, 0.8822, 0.4145], ["Mg", 0.5818, 0.0476, 0.1776], ["La", 0.6991, 0.344, 0.0866], ["La", 0.9358, 0.1194, 0.1936], ["O", 0.8312, 0.7224, 0.2854], ["La", 0.9508, 0.784, 0.16], ["Mg", 0.897, 0.3434, 0.6332], ["O", 0.8971, 0.1747, 0.3717], ["La", 0.9176, 0.0928, 0.5608], ["O", 0.5049, 0.8096, 0.6736], ["O", 0.0876, 0.6485, 0.1475], ["La", 0.3705, 0.3792, 0.9941], ["Mg", 0.2698, 0.5068, 0.4815], ["O", 0.8071, 0.0544, 0.8081], ["O", 0.4471, 0.0307, 0.266], ["O", 0.59, 0.7894, 0.3628], ["O", 0.3718, 0.7401, 0.9039], ["La", 0.6119, 0.156, 0.5722], ["La", 0.5597, 0.6805, 0.512], ["O", 0.7003, 0.9475, 0.2091], ["O", 0.9987, 0.2288, 0.6906], ["La", 0.1925, 0.6658, 0.9768], ["O", 0.6325, 0.5213, 0.6062], ["La", 0.2707, 0.2541, 0.5305], ["La", 0.9404, 0.9323, 0.8847], ["Mg", 0.2718, 0.7332, 0.4607], ["La", 0.6252, 0.4201, 0.7723], ["La", 0.6986, 0.8872, 0.6964], ["La", 0.4662, 0.229, 0.3063], ["O", 0.2533, 0.2639, 0.7292], ["O", 0.88, 0.3732, 0.0018], ["O", 0.5532, 0.9779, 0.0333], ["Mg", 0.3222, 0.042, 0.3788], ["La", 0.1241, 0.4373, 0.7702], ["O", 0.7237, 0.5706, 0.9003], ["O", 0.8986, 0.4547, 0.5139], ["La", 0.1513, 0.0901, 0.7454], ["O", 0.2088, 0.6029, 0.7899], ["O", 0.6103, 0.2897, 0.4287], ["O", 0.5643, 0.0472, 0.7552], ["O", 0.7374, 0.7533, 0.5549], ["La", 0.4546, 0.9044, 0.8786], ["Mg", 0.5335, 0.4166, 0.5031], ["O", 0.253, 0.7879, 0.626], ["O", 0.8251, 0.8224, 0.0172], ["O", 0.5772, 0.7337, 0.1343], ["Mg", 0.0477, 0.5239, 0.5167], ["O", 0.3636, 0.332, 0.1769], ["O", 0.5708, 0.5346, 0.3756], ["Mg", 0.1667, 0.2091, 0.0001], ["Mg", 0.2125, 0.2952, 0.2403], ["O", 0.1731, 0.3733, 0.9598], ["O", 0.3211, 0.6792, 0.2952], ["O", 0.1649, 0.4231, 0.5713], ["O", 0.4646, 0.5003, 0.841]]}, "structure_after_r2scan": {"lattice_angstrom": [[11.721, 0.034, -0.236], [0.034, 12.08, 0.026], [-0.236, 0.026, 12.406]], "sites_fractional": [["O", 0.1892, 0.4512, 0.2543], ["La", 0.4038, 0.5061, 0.2458], ["La", 0.0383, 0.4403, 0.0903], ["O", 0.8099, 0.4305, 0.2288], ["La", 0.8101, 0.6027, 0.6348], ["O", 0.0193, 0.5466, 0.9245], ["O", 0.6521, 0.2088, 0.2187], ["La", 0.4234, 0.1945, 0.7885], ["O", 0.752, 0.9961, 0.5488], ["O", 0.8264, 0.4262, 0.7547], ["La", 0.6584, 0.0848, 0.9317], ["O", 0.8421, 0.7555, 0.7676], ["O", 0.1372, 0.6221, 0.4237], ["O", 0.2735, 0.1787, 0.3398], ["Mg", 0.1652, 0.6088, 0.2721], ["La", 0.3577, 0.9392, 0.6031], ["O", 0.0456, 0.124, 0.9238], ["O", 0.0998, 0.8137, 0.8976], ["La", 0.7991, 0.3123, 0.3848], ["O", 0.0031, 0.5964, 0.6448], ["O", 0.3258, 0.0128, 0.7716], ["La", 0.4387, 0.8328, 0.2456], ["O", 0.3814, 0.3925, 0.4276], ["Mg", 0.7639, 0.729, 0.9005], ["O", 0.4241, 0.1052, 0.5111], ["O", 0.1485, 0.1001, 0.5684], ["O", 0.5265, 0.3037, 0.6571], ["O", 0.0104, 0.9636, 0.7141], ["O", 0.0082, 0.958, 0.1203], ["O", 0.6326, 0.8343, 0.895], ["La", 0.7506, 0.8778, 0.3901], ["Mg", 0.8633, 0.5041, 0.8928], ["La", 0.5254, 0.6234, 0.991], ["O", 0.585, 0.2747, 0.9133], ["O", 0.0886, 0.245, 0.1408], ["O", 0.575, 0.487, 0.1272], ["O", 0.8097, 0.2257, 0.5734], ["La", 0.3733, 0.6498, 0.7225], ["O", 0.3591, 0.6178, 0.5345], ["La", 0.6981, 0.5987, 0.2561], ["Mg", 0.6799, 0.8573, 0.0822], ["O", 0.3174, 0.185, 0.9456], ["O", 0.805, 0.1577, 0.0357], ["O", 0.3466, 0.5546, 0.0616], ["La", 0.0688, 0.7666, 0.7149], ["La", 0.8914, 0.2304, 0.8674], ["O", 0.3301, 0.8802, 0.4128], ["Mg", 0.6174, 0.0506, 0.1939], ["La", 0.7041, 0.3405, 0.0901], ["La", 0.9342, 0.1143, 0.1817], ["O", 0.8399, 0.7292, 0.3102], ["La", 0.9507, 0.7871, 0.1725], ["Mg", 0.8904, 0.3495, 0.6318], ["O", 0.9081, 0.1434, 0.3693], ["La", 0.9413, 0.0853, 0.5558], ["O", 0.4956, 0.8105, 0.6712], ["O", 0.0773, 0.6438, 0.141], ["La", 0.3718, 0.3711, 0.9912], ["Mg", 0.2625, 0.5047, 0.4685], ["O", 0.8085, 0.0452, 0.8284], ["O", 0.48, 0.0291, 0.2826], ["O", 0.5858, 0.7879, 0.3548], ["O", 0.3765, 0.7421, 0.9062], ["La", 0.6201, 0.1531, 0.5779], ["La", 0.541, 0.6851, 0.5042], ["O", 0.7497, 0.9495, 0.211], ["O", 0.0062, 0.2633, 0.7185], ["La", 0.1865, 0.6562, 0.9706], ["O", 0.6062, 0.5326, 0.6161], ["La", 0.2588, 0.2516, 0.5229], ["La", 0.9589, 0.9392, 0.9218], ["Mg", 0.2551, 0.7355, 0.4617], ["La", 0.6168, 0.4263, 0.7778], ["La", 0.7026, 0.8879, 0.7029], ["La", 0.477, 0.2308, 0.3119], ["O", 0.2595, 0.2735, 0.7184], ["O", 0.8705, 0.3766, 0.9908], ["O", 0.5598, 0.9786, 0.0571], ["Mg", 0.3461, 0.0377, 0.3774], ["La", 0.1275, 0.4315, 0.7566], ["O", 0.7114, 0.5758, 0.905], ["O", 0.8838, 0.4499, 0.5054], ["La", 0.1472, 0.1039, 0.7585], ["O", 0.2039, 0.6071, 0.7866], ["O", 0.6145, 0.2913, 0.4408], ["O", 0.566, 0.0513, 0.7508], ["O", 0.7245, 0.7573, 0.552], ["La", 0.4484, 0.9075, 0.8907], ["Mg", 0.5345, 0.4189, 0.507], ["O", 0.2331, 0.7921, 0.6177], ["O", 0.8305, 0.8031, 0.0259], ["O", 0.5836, 0.735, 0.1367], ["Mg", 0.0352, 0.5275, 0.5064], ["O", 0.372, 0.3228, 0.1729], ["O", 0.5752, 0.5358, 0.3786], ["Mg", 0.164, 0.2096, 0.0035], ["Mg", 0.2177, 0.2914, 0.2381], ["O", 0.1715, 0.3714, 0.9578], ["O", 0.3216, 0.6794, 0.2887], ["O", 0.1568, 0.4216, 0.5562], ["O", 0.4527, 0.5005, 0.8468]]}, "run_times": ["r²SCAN and HSE06 on the channel's crystal in our DFT code (4 atoms): 11 s on 16 vCPUs (Intel Xeon).", "melt, quench and vibrations of the glass with PET-MAD, 6 runs (101 atoms): 1,826 to 1,907 s each on 4 vCPUs (AMD EPYC).", "r²SCAN relaxation of the glass in our DFT code, 6 runs (101 atoms): 114 to 884 s each on 16 vCPUs (AMD EPYC, Intel Xeon).", "levels of the glass in our DFT code, once with HSE06 and twice with dielectric-dependent PBE0, 6 runs (101 atoms): 288 to 979 s each on 16 vCPUs (AMD EPYC, Intel Xeon).", "melt and quench of the insulator on the channel with PET-MAD, 10 runs (278 atoms): 1,126 to 1,823 s each on 16 vCPUs (AMD EPYC, Intel Xeon).", "r²SCAN relaxation of the stack in our DFT code, 10 runs (368 atoms): 486 to 1,541 s each on 16 vCPUs (Intel Xeon)."]}